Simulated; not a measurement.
{"formula": "Cs3SmP2S8", "space_group": "P2_1/c", "property": "refractive index and optical absorption", "method": {"name": "r²SCAN+rVV10 by independent particles, moved to HSE06's gap, without excitons, local fields, phonons or spin–orbit coupling", "program": "our DFT code", "known_error": "We have no test with 4f electrons held in the core, and in our tests on 54 other crystals with direct gaps over 1.2 eV, it missed the refractive index measured below the gap by 3% on average."}, "notes": ["The 4f electrons of Sm are held in the core, so every transition from or to them is missing, and the real crystal can absorb light below these onsets.", "The onsets share the error of HSE06's gap. In our tests on six semiconductors with 4f electrons in the core, HSE06's gap was narrower than the measured one, mostly an edge of absorption, by 0.35 eV on average and by up to 0.6.", "The remaining notes are on the crystal's structure and ground state.", "Sm is calculated as trivalent, with its 4f electrons held in the core, so their moment and levels are left out. Its PAW file is pslibrary's, regenerated with an added f projector that was set by agreement with VASP.", "Sm's empty 4f level may really lie below the conduction band, and narrow the gap.", "The gap in r²SCAN+rVV10 is usually too narrow, unless a real 4f level lies inside it."], "structure": {"cell": {"a": 15.267, "b": 6.894, "c": 19.723, "beta": 130.1}, "sites": [["Cs", "4e", 0.055, 0.2455, 0.1047], ["Cs", "4e", 0.1573, 0.2391, 0.3786], ["Cs", "4e", 0.4207, 0.7457, 0.5242], ["Sm", "4e", 0.3508, 0.7329, 0.7278], ["P", "4e", 0.1894, 0.7421, 0.2741], ["P", "4e", 0.3448, 0.2266, 0.1265], ["S", "4e", 0.0875, 0.7469, 0.1389], ["S", "4e", 0.1128, 0.736, 0.327], ["S", "4e", 0.2383, 0.5089, 0.5684], ["S", "4e", 0.2493, 0.0279, 0.5906], ["S", "4e", 0.2897, 0.5126, 0.8138], ["S", "4e", 0.2943, 0.5063, 0.3116], ["S", "4e", 0.4437, 0.2503, 0.5908], ["S", "4e", 0.4557, 0.1675, 0.2601]], "relaxed_in": "r²SCAN+rVV10", "starting_structure": "a calculated one from the Materials Project"}, "values": {"refractive_index_at_long_wavelengths": 2.09, "electronic_permittivity": 4.36, "refractive_index_at_589_nm": 2.16, "refractive_index_at_589_nm_by_polarisation": {"at 50° from c": 2.13, "along b": 2.16, "at 10° from a": 2.19}, "birefringence_at_long_wavelengths": 0.056, "birefringence_at_589_nm": 0.069, "abbe_number": 20, "onset_of_direct_absorption_at_1_per_μm_eV": 3.76, "onset_above_band_gap_eV": 0.54, "onset_of_direct_absorption_at_10_per_μm_eV": 4.54, "direct_absorption_at_589_nm_per_μm": 0, "efficiency_of_an_ideal_solar_cell_0.5_μm_thick_by_direct_absorption_percent": 0.6}, "ground_state": {"method": "r²SCAN+rVV10", "program": "our DFT code", "energy_above_hull_meV_per_atom": 0, "magnetic_order_without_4f_moments": "none"}, "notes_on_the_results": {"notes": ["Every transition is moved up by 0.73 eV, which makes the least direct gap 3.24 eV, as in HSE06. That is also its band gap, to within 0.02 eV.", "The transition across r²SCAN+rVV10's least direct gap, at Γ, is weak: its Kane energy 2|p|²/m is 0.02 eV, as a mean over polarisations. The first transition at that point whose mean Kane energy is 1 eV or more lies 0.65 eV higher.", "Direct absorption that is under 1 per μm, but can still matter in a thick piece, begins at the least direct gap of 3.24 eV.", "Some polarisation reaches 1 per μm at 3.71 eV, and at 4.00 eV all of them do, a spread of 0.29 eV. The first polarisation lies along b and the last at 54° from c, 90° apart.", "Up to 10 eV, the mean ε₂, smoothed by 0.1 eV, has a peak of 6.8 at 8.8 eV."]}, "run_times": {"this_property": ["Our DFT code, HSE06 single point with band energies (56 atoms, 4 k-points, bands at 6 k-points): 21 min on 32 vCPUs (Intel Xeon).", "Our DFT code, r²SCAN+rVV10 single point with independent-particle optics (56 atoms, 12 k-points, 491 bands, k·p interpolation between the k-points): 2.0 min on 16 vCPUs (AMD EPYC).", "Our DFT code, r²SCAN+rVV10 single point with independent-particle optics (56 atoms, 12 k-points, 1 k-point for the optics, 138 empty bands): 69 s on 16 vCPUs (AMD EPYC).", "Together these used 12 vCPU-hours."]}}